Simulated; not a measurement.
{"material": "amorphous SiO₂/largely crystalline HfO₂ with an oxide layer of 75% Eu and 25% Rb", "family": "dipole layers between amorphous silica and largely crystalline hafnia", "design": {"dopant": "Rb", "codopant": "Eu", "share": 75}, "added_cations_1e14_per_cm2": {"Eu": 5.44, "Rb": 1.81}, "method": "Learned potentials made this structure. NEP89 quenched the two films, and PET-MAD relaxed them, and then, with every mass set to 25 u, melted the middle of the stack at 5000 K, held it at 3200 K for 4.5 ps, cooled it to 1400 K in 9 ps and then to 100 K, and relaxed it. r²SCAN in VASP at 420 eV (PAW, Γ point, dipole correction) then relaxed it for up to 12 steps, towards 0.12 eV/Å. Atoms tagged 0 stayed where the potentials put them, and those tagged 2 moved as one body. A threshold shift is the vacuum step of a blank, which is the same stack with a layer of HfO₂, less this stack's. The learned potential is poor for open 4f shells, so it melted Y in place of Eu, and only the DFT relaxation tells the two apart. There Eu is trivalent, with its 4f electrons held in the core, so their levels are left out of the gap. Our DFT code has no PAW file of Eu, Gd or Yb with 4f in the core, so VASP calculated these cells. The undoped ones are our DFT code's.", "check_against_measurements": "This method missed its check: for six elements, differences between mean shifts were 0.32 V off, where 0.25 was allowed and predicting no change gives 0.44. That supports a large change's direction, and not its size. The other quantities are unchecked. No measured shift was compared for Eu. No measured shift was compared for Rb.", "limits": "There is no silicon channel, gate metal or fixed charge, and the layer was put at the interface by hand. The potentials have no explicit long-range electrostatics. PET-MAD's energies favour large dipoles more than r²SCAN's do, so it probably exaggerates differences between layers. The slab's free faces can set its gap. The melt's height is fixed by an assumed volume for each oxide, which the added thickness mostly repeats.", "note": "This is one small glass. Its step scatters from glass to glass by 0.6 to 1.2 V, depending on the layer, so only the mean of many is a prediction. A state's shares are of its weight inside VASP's PAW spheres, and another division would give other shares.", "zero_of_the_shifts": "The blank only adds HfO₂ to HfO₂, which should shift nothing, yet its vacuum step lies 0.26 ± 0.05 V from that of the stack with no layer, for an unknown cause. So the zero of these shifts is unsure by about that much, and those from the blank were mostly more negative than the measured ones.", "threshold_shift_of_all_cells_V": {"mean": -0.809, "standard_error": 0.083, "cells": 127, "mean_from_the_stack_with_no_layer": -0.547}, "r2SCAN": {"vacuum_step_hafnia_less_silica_eV": -0.907, "slab_gap_eV": 3.796, "highest_filled_state_shares": {"Si": 0.01, "O": 0.89, "Hf": 0.01, "Rb": 0.01, "Eu": 0.08}, "lowest_empty_state_shares": {"Si": 0.0, "O": 0.2, "Hf": 0.79, "Rb": 0.0, "Eu": 0.02}, "threshold_shift_V": -1.185, "largest_force_left_eV_per_angstrom": 0.117, "dopants": {"Eu": {"effective_coordination_number": 5.01, "oxygen_bond_angstrom": 2.3, "share_of_its_oxygens_on_Si": 0.31, "share_of_its_oxygens_on_Hf": 0.72}, "Rb": {"effective_coordination_number": 6.89, "oxygen_bond_angstrom": 3.031, "share_of_its_oxygens_on_Si": 0.75, "share_of_its_oxygens_on_Hf": 0.25}}, "Si_O_Si_bridges": 44, "oxygens_on_one_Si": 8, "O_O_bonds": 0}, "structure_from_the_learned_potentials": {"cell_angstrom": [10.5, 10.5, 29.0], "elements": "Si O Si Si Si O O O O Si O O Si O O O O O Si O O Si O O Si Si O Si O Si O O O O Si O O Si O Si O O O Si Si O Si Si Si O Si O O O Si O O O O O O O O Si O O O O O Si O O O Hf Hf Hf Hf Hf Hf O Hf O Hf O O O O O Hf Hf O O O O Hf O O O Hf O O O O O Hf O O O O Hf Hf Hf Hf O O O O O O O O Hf O Hf O O O Hf O O O O Hf O O O O Hf O Hf O O Hf O O Rb Eu O O O O Eu O Rb Eu O O Eu Eu Eu O O", "tags": "111101100011101111100011001001100010010001111001001111000110010000110111121221211111212122211222211112121211212212112211112112211122112222221222111111111111111111", "positions_angstrom": [[8.436, 9.092, 11.576], [7.418, 10.293, 11.199], [6.092, 7.521, 11.576], [2.342, 7.386, 9.324], [8.864, 7.868, 6.186], [0.1, 1.942, 11.763], [1.566, 6.287, 10.227], [5.533, 2.681, 6.524], [7.373, 4.471, 5.884], [2.384, 2.802, 8.74], [9.693, 9.489, 12.404], [9.294, 3.846, 10.188], [4.837, 4.87, 11.613], [10.433, 10.126, 8.415], [4.544, 10.246, 10.476], [8.71, 1.298, 9.586], [8.862, 8.297, 10.195], [3.386, 1.827, 9.561], [7.862, 7.452, 9.241], [9.747, 3.645, 5.235], [7.304, 3.575, 8.328], [9.928, 2.061, 5.615], [5.921, 5.995, 12.089], [1.302, 6.754, 12.895], [4.35, 5.27, 8.644], [6.373, 3.944, 7.034], [2.631, 8.61, 10.323], [0.784, 9.171, 7.403], [3.167, 4.187, 8.525], [1.744, 5.714, 11.734], [0.798, 4.411, 11.801], [6.188, 0.344, 5.505], [8.029, 0.079, 7.35], [1.421, 7.861, 8.088], [0.162, 3.225, 10.858], [2.064, 2.247, 7.276], [4.922, 0.519, 7.858], [6.365, 2.642, 13.071], [10.311, 8.581, 6.266], [8.949, 4.845, 6.017], [3.718, 6.763, 8.723], [1.704, 7.424, 15.356], [7.399, 8.06, 12.415], [8.562, 4.468, 8.895], [4.724, 0.933, 9.413], [1.906, 10.106, 6.719], [2.13, 1.106, 6.143], [7.447, 1.302, 10.631], [5.07, 1.144, 6.358], [5.334, 5.141, 7.375], [3.634, 9.303, 11.397], [4.695, 8.212, 12.07], [6.086, 1.658, 9.837], [8.023, 5.872, 9.482], [7.746, 10.481, 5.745], [3.649, 1.097, 5.559], [9.071, 6.394, 5.512], [5.087, 4.856, 10.018], [0.093, 1.148, 18.211], [9.815, 1.931, 7.244], [0.899, 1.515, 5.144], [5.124, 3.48, 12.339], [9.45, 4.824, 7.574], [9.256, 0.728, 8.183], [8.181, 7.773, 7.672], [7.981, 8.925, 5.305], [3.315, 5.332, 11.981], [7.482, 2.356, 11.855], [8.751, 1.072, 5.028], [0.54, 6.74, 14.404], [6.386, 7.717, 9.972], [1.048, 2.998, 9.54], [4.321, 5.906, 17.932], [7.056, 9.143, 23.543], [5.181, 9.456, 17.242], [8.806, 6.559, 22.444], [5.304, 1.307, 22.442], [3.381, 10.261, 19.832], [5.304, 6.557, 22.445], [10.132, 3.959, 19.289], [5.901, 5.466, 16.634], [8.684, 6.455, 20.311], [9.996, 0.683, 16.292], [8.947, 2.441, 16.23], [1.803, 10.438, 23.913], [0.308, 6.457, 17.911], [0.059, 5.15, 21.965], [3.109, 3.435, 18.983], [0.056, 9.146, 23.544], [1.804, 6.557, 22.449], [0.052, 10.4, 21.96], [6.265, 0.664, 17.694], [1.924, 6.156, 20.263], [3.553, 10.395, 21.958], [0.055, 3.894, 23.546], [7.056, 2.42, 22.154], [1.803, 2.744, 23.969], [8.823, 1.045, 20.392], [7.065, 0.39, 19.711], [1.953, 8.944, 19.258], [7.098, 2.491, 19.129], [8.806, 7.995, 23.971], [5.288, 3.934, 20.03], [5.304, 10.436, 23.914], [6.859, 7.539, 19.339], [0.056, 7.676, 22.154], [0.061, 9.308, 17.248], [7.086, 5.515, 18.541], [8.803, 10.436, 23.918], [4.968, 2.404, 18.562], [8.806, 1.308, 22.444], [3.555, 9.143, 23.542], [7.213, 4.242, 19.997], [1.805, 7.997, 23.972], [5.371, 9.16, 19.374], [8.314, 10.29, 15.716], [7.057, 10.393, 21.958], [3.554, 7.67, 22.156], [6.521, 7.859, 17.388], [7.786, 5.877, 15.97], [5.352, 6.572, 20.38], [3.786, 5.318, 19.688], [0.054, 2.428, 22.151], [0.02, 5.798, 19.753], [1.841, 1.073, 20.267], [7.056, 7.67, 22.155], [8.802, 5.186, 23.916], [1.176, 2.72, 18.725], [8.142, 9.149, 19.428], [5.614, 9.174, 15.312], [5.305, 2.744, 23.968], [3.551, 5.143, 21.962], [1.501, 8.065, 17.367], [5.534, 3.403, 16.868], [7.052, 5.144, 21.96], [3.554, 2.421, 22.155], [5.303, 5.185, 23.918], [3.554, 3.892, 23.546], [8.806, 2.744, 23.971], [1.802, 1.309, 22.44], [3.75, 0.723, 18.136], [5.305, 7.995, 23.969], [7.055, 3.892, 23.544], [1.805, 5.187, 23.925], [0.775, 0.799, 14.859], [2.768, 3.434, 14.866], [10.37, 10.092, 19.655], [7.081, 3.496, 14.224], [5.829, 1.335, 13.815], [5.183, 1.122, 20.323], [4.914, 6.286, 15.14], [3.854, 8.025, 14.636], [1.045, 3.407, 16.975], [8.592, 5.213, 12.794], [9.661, 4.514, 16.46], [9.686, 7.578, 14.485], [0.283, 5.193, 14.779], [7.776, 8.143, 15.355], [6.938, 1.74, 15.692], [0.793, 0.252, 12.85], [3.381, 8.718, 16.787], [2.816, 9.831, 12.657]]}, "structure_after_r2SCAN": {"cell_angstrom": [10.5, 10.5, 29.0], "elements": "Si O Si Si Si O O O O Si O O Si O O O O O Si O O Si O O Si Si O Si O Si O O O O Si O O Si O Si O O O Si Si O Si Si Si O Si O O O Si O O O O O O O O Si O O O O O Si O O O Hf Hf Hf Hf Hf Hf O Hf O Hf O O O O O Hf Hf O O O O Hf O O O Hf O O O O O Hf O O O O Hf Hf Hf Hf O O O O O O O O Hf O Hf O O O Hf O O O O Hf O O O O Hf O Hf O O Hf O O Rb Eu O O O O Eu O Rb Eu O O Eu Eu Eu O O", "tags": "111101100011101111100011001001100010010001111001001111000110010000110111121221211111212122211222211112121211212212112211112112211122112222221222111111111111111111", "positions_angstrom": [[8.436, 9.105, 11.554], [7.401, 10.292, 11.184], [6.14, 7.462, 11.534], [2.339, 7.377, 9.317], [8.864, 7.868, 6.186], [0.093, 1.946, 11.77], [1.574, 6.266, 10.204], [5.533, 2.681, 6.524], [7.373, 4.471, 5.884], [2.384, 2.802, 8.74], [9.668, 9.505, 12.412], [9.308, 3.834, 10.178], [4.873, 4.833, 11.582], [10.433, 10.126, 8.415], [4.562, 10.22, 10.433], [8.715, 1.292, 9.581], [8.874, 8.327, 10.169], [3.392, 1.826, 9.56], [7.887, 7.448, 9.232], [9.747, 3.645, 5.235], [7.304, 3.575, 8.328], [9.928, 2.061, 5.615], [5.97, 5.943, 12.056], [1.412, 6.771, 12.852], [4.35, 5.27, 8.644], [6.373, 3.944, 7.034], [2.633, 8.596, 10.329], [0.784, 9.171, 7.403], [3.167, 4.187, 8.525], [1.783, 5.697, 11.71], [0.818, 4.411, 11.79], [6.188, 0.344, 5.505], [8.029, 0.079, 7.35], [1.421, 7.861, 8.088], [0.166, 3.224, 10.862], [2.064, 2.247, 7.276], [4.922, 0.519, 7.858], [6.396, 2.631, 13.026], [10.311, 8.581, 6.266], [8.949, 4.845, 6.017], [3.718, 6.763, 8.723], [1.883, 7.471, 15.311], [7.427, 8.033, 12.377], [8.568, 4.464, 8.9], [4.733, 0.936, 9.409], [1.906, 10.106, 6.719], [2.13, 1.106, 6.143], [7.452, 1.304, 10.62], [5.07, 1.144, 6.358], [5.334, 5.141, 7.375], [3.691, 9.261, 11.363], [4.746, 8.156, 11.995], [6.088, 1.665, 9.832], [8.064, 5.876, 9.493], [7.746, 10.481, 5.745], [3.649, 1.097, 5.559], [9.071, 6.394, 5.512], [5.121, 4.84, 9.988], [0.258, 1.163, 18.179], [9.815, 1.931, 7.244], [0.899, 1.515, 5.144], [5.136, 3.441, 12.302], [9.45, 4.824, 7.574], [9.256, 0.728, 8.183], [8.181, 7.773, 7.672], [7.981, 8.925, 5.305], [3.348, 5.283, 11.926], [7.52, 2.381, 11.814], [8.751, 1.072, 5.028], [0.719, 6.754, 14.388], [6.403, 7.696, 9.934], [1.054, 2.979, 9.548], [4.493, 5.916, 17.877], [7.269, 9.14, 23.478], [5.35, 9.492, 17.255], [9.019, 6.556, 22.379], [5.516, 1.305, 22.377], [3.602, 10.271, 19.794], [5.517, 6.554, 22.38], [10.398, 3.989, 19.156], [6.086, 5.489, 16.587], [8.889, 6.435, 20.252], [10.208, 0.7, 16.264], [9.132, 2.422, 16.126], [2.015, 10.435, 23.848], [0.547, 6.505, 17.908], [0.272, 5.148, 21.9], [3.318, 3.439, 18.946], [0.268, 9.143, 23.479], [2.017, 6.555, 22.384], [0.264, 10.397, 21.895], [6.469, 0.673, 17.71], [2.135, 6.152, 20.223], [3.765, 10.392, 21.893], [0.268, 3.891, 23.481], [7.268, 2.418, 22.089], [2.015, 2.741, 23.904], [9.018, 1.061, 20.348], [7.272, 0.414, 19.68], [2.204, 8.946, 19.199], [7.312, 2.531, 19.085], [9.019, 7.992, 23.906], [5.48, 3.95, 19.963], [5.517, 10.433, 23.849], [7.029, 7.547, 19.283], [0.268, 7.673, 22.089], [0.306, 9.325, 17.185], [7.264, 5.532, 18.473], [9.015, 10.434, 23.853], [5.186, 2.423, 18.523], [9.019, 1.305, 22.378], [3.768, 9.141, 23.477], [7.384, 4.277, 19.948], [2.017, 7.995, 23.907], [5.545, 9.158, 19.361], [8.557, 10.276, 15.678], [7.269, 10.391, 21.893], [3.767, 7.667, 22.091], [6.664, 7.864, 17.348], [7.97, 5.848, 15.934], [5.562, 6.553, 20.324], [3.975, 5.31, 19.63], [0.267, 2.425, 22.086], [0.239, 5.801, 19.717], [2.07, 1.084, 20.213], [7.268, 7.668, 22.09], [9.014, 5.183, 23.85], [1.408, 2.692, 18.678], [8.296, 9.157, 19.363], [5.792, 9.405, 15.333], [5.518, 2.741, 23.903], [3.764, 5.14, 21.897], [1.727, 8.084, 17.321], [5.697, 3.426, 16.842], [7.265, 5.142, 21.895], [3.766, 2.418, 22.09], [5.515, 5.182, 23.853], [3.766, 3.889, 23.48], [9.019, 2.742, 23.906], [2.015, 1.307, 22.375], [3.97, 0.722, 18.094], [5.518, 7.992, 23.904], [7.268, 3.889, 23.478], [2.017, 5.184, 23.86], [0.982, 0.791, 14.827], [2.912, 3.321, 14.756], [10.562, 10.033, 19.599], [7.094, 3.492, 14.181], [5.889, 1.287, 13.712], [5.394, 1.138, 20.276], [5.271, 6.492, 15.087], [4.028, 8.195, 14.568], [1.306, 3.304, 16.909], [8.67, 5.208, 12.902], [9.865, 4.496, 16.506], [9.853, 7.57, 14.43], [0.508, 5.208, 14.785], [7.882, 8.127, 15.268], [7.084, 1.636, 15.624], [0.88, 0.212, 12.802], [3.574, 8.759, 16.749], [2.953, 9.778, 12.675]]}, "run_times": ["melt and quench of 2 cells with the learned potential PET-MAD, 64 runs (162 atoms): 2,958 to 5,435 s each on 4 vCPUs (AMD EPYC, Intel Xeon).", "r²SCAN relaxation in VASP, 127 runs (162 atoms): 1,085 to 6,194 s each on 16 vCPUs (AMD EPYC, Intel Xeon).", "HSE06 single point in VASP, 4 runs (162 atoms): 1,265 to 1,934 s each on 16 vCPUs (AMD EPYC, Intel Xeon)."]}